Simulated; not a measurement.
{"formula": "Tl2U3TaO12", "space_group": "P-1", "property": "refractive index and optical absorption", "method": {"name": "r²SCAN+U by independent particles, moved to HSE06's gap, without excitons, local fields, phonons or spin–orbit coupling", "program": "dft", "known_error": "We have no test on magnets, and in our tests on 54 other crystals with direct gaps over 1.2 eV, it missed the refractive index measured below the gap by 3% on average."}, "notes": ["In a magnet one shift for all transitions is crude, and those within an ion's own shell, which colour many such crystals, are missing. With Tl and uranium, spin–orbit coupling could lower the edge by anything from almost nothing to about 1.2 eV, and no value from this spectrum is corrected for that. If p, d or f levels of Tl and uranium form a band edge, spin–orbit coupling mixes them, which can brighten a weak or forbidden transition, though not one that parity forbids, and can shrink the spread between polarisations. r²SCAN+U misplaces the f levels of uranium, so the transitions from or to them are unreliable.", "Spin–orbit coupling, which is left out, splits a partly filled f shell, and may change the gap and this spectrum markedly.", "The onsets share the error of HSE06's gap. We have no test on such magnets, and in our tests on four magnetic dioxides of actinides HSE06 missed the measured gap by 0.3 eV on average.", "Coordinates of k are in the reciprocal axes of the conventional cell.", "The remaining notes are on the crystal's structure and ground state.", "The ground state's moments on uranium are the spins alone, without the orbital moments that spin–orbit coupling brings. The real moments on uranium, and their order, may be quite different, or they may vanish.", "An order of f orbitals can distort a crystal far more here than it really does.", "In our tests on UO₂, CeO₂ and CeF₃, the gap in r²SCAN+U was about 1 to 3 eV too narrow (against the measured gaps in Chen and Kaltsoyannis, J. Phys. Chem. C 126, 11426, 2022; Lukens et al., Chemical Science, 2023; and Itoh et al., Journal of Luminescence, 2009).", "With spin–orbit coupling a gap in r²SCAN+U is usually too narrow, so it needn't be nearer the real one than the gap without.", "r²SCAN+U can choose the wrong magnetic order, or give one to a crystal that really has none."], "caution": "Some of these results are doubtful; see the notes after them.", "values": {"refractive_index_at_long_wavelengths": 2.04, "electronic_permittivity": 4.17, "refractive_index_at_589_nm": 2.11, "birefringence_at_long_wavelengths": 0.011, "birefringence_at_589_nm": 0.008, "abbe_number": 22, "onset_of_direct_absorption_at_1_per_μm_eV": 4.16, "onset_above_band_gap_eV": 1.3, "onset_of_direct_absorption_at_10_per_μm_eV": 4.44, "direct_absorption_at_589_nm_per_μm": 0, "efficiency_of_an_ideal_solar_cell_0.5_μm_thick_by_direct_absorption_percent": 0.9}, "structure": {"cell": {"a": 7.698, "b": 7.701, "c": 7.716, "alpha": 62.29, "beta": 61.79, "gamma": 61.74}, "sites": [["Tl", "2i", 0.0306, 0.3169, 0.3019], ["U", "1a", 0, 0, 0], ["U", "1e", 0.5, 0.5, 0], ["U", "1f", 0.5, 0, 0.5], ["Ta", "1d", 0.5, 0, 0], ["O", "2i", 0.1825, 0.6786, 0.0589], ["O", "2i", 0.1945, 0.0614, 0.668], ["O", "2i", 0.1997, 0.0597, 0.0641], ["O", "2i", 0.4287, 0.3201, 0.3055], ["O", "2i", 0.4352, 0.2971, 0.9503], ["O", "2i", 0.4398, 0.9499, 0.2964]], "relaxed_in": "r²SCAN+U (U = 1 eV on uranium)", "starting_structure": "a calculated one from the Alexandria database"}, "ground_state": {"method": "r²SCAN+U", "program": "dft", "energy_above_hull_meV_per_atom": 52, "magnetic_order": "ferromagnetic", "kind_of_order_is_decided_in_this_method": false}, "notes_on_the_results": {"notes": ["Every transition is moved up by 1.42 eV, which makes the least direct gap 2.88 eV, as in HSE06. That is also its band gap, to within 0.02 eV.", "The transition across r²SCAN+U's least direct gap, at the zone-boundary point k = (0.5, 0, 0), is forbidden or nearly so: its Kane energy 2|p|²/m is under 0.01 eV. The first transition at that point whose mean Kane energy is 1 eV or more lies 1.89 eV higher.", "Direct absorption that is under 1 per μm, but can still matter in a thick piece, begins at the least direct gap of 2.88 eV.", "Some polarisation reaches 1 per μm at 2.89 eV, but from 3.01 to 4.14 eV none does, and only at 4.19 eV do they all. The first polarisation lies at 54° from a and the last at 54° from a, 12° apart. In between, the strongest absorption falls back to 0.00 per μm, at 3.10 eV.", "Up to 10 eV, the mean ε₂, smoothed by 0.1 eV, has a peak of 6.4 at 7.7 eV.", "Sunlight (AM1.5G) offers 2.7 mA/cm² above the band gap of 2.86 eV, of which a film 500 nm thick on a mirror, with no reflection at its front, absorbs 0.4. With only the radiative loss of a perfect absorber with that gap, a film's efficiency would be 0.9%.", "A weaker band lies below the main absorption, and the onset at 1 per μm may be either's.", "The remaining notes are on the crystal's structure and ground state.", "The crystal's relaxation moved far from the starting structure.", "The crystal's relaxation began in space group R-3m with 18 atoms in the primitive cell, and didn't keep that symmetry.", "The magnetic order is undecided, since the lowest states are too close to rank with confidence. The spins lie 7.7 Å or more apart and hardly couple, so they would be paramagnetic at all but the lowest temperatures."]}, "run_times": {"this_property": ["HSE06 single point with band energies, 2 runs (18 atoms, 3×3×3 k-mesh, bands at 7 k-points, spin-polarised): 7.2 to 12 min each on 16 vCPUs (Intel Xeon).", "PBEsol+U single point, 2 runs (18 atoms, 12 k-points, spin-polarised): 37 to 63 s each on 4 vCPUs (Intel Xeon).", "PBEsol+U search for the lowest filling of the orbitals (18 atoms, 12 k-points, spin-polarised, light settings): 4.0 min on 4 vCPUs (Intel Xeon).", "r²SCAN+U single point with independent-particle optics, 2 runs (18 atoms, 144 k-points, spin-polarised): 2.1 min (1 k-point for the optics, 66 empty bands) and 34 min (108 empty bands, k·p interpolation between the k-points) on 16 vCPUs (Intel Xeon).", "Together these used 15 vCPU-hours."]}}